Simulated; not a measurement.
{"formula": "Zr2NbSe6", "space_group": "C2/m", "property": "relaxed structure and formation energy", "method": {"name": "r²SCAN+rVV10", "program": "dft", "known_error": "On layered crystals in our tests, it missed measured formation enthalpies by 0.08 eV per atom and volumes by 1.9% on average. Its competing phases and elements may have used any of our builds. Put on one zero, their energies agreed within 0.13 meV per atom in nine of ten, but about one magnetic run in fifty ended in another state."}, "notes": ["A learned potential took the relaxation's first steps, and DFT finished it. No distortion of lower symmetry was looked for, except any that an order of spins or orbitals brings, so the crystal may be unstable against one.", "The hull is built from a list of measured and predicted phases of these elements, in the same method. Most of those were relaxed by a learned potential and then loosely by DFT, which in a few left the potential's cell as it was.", "In our tests the cohesive energies of 22 transition metals missed by 0.4 eV per atom on average, and a compound carries its elements' errors in proportion.", "The states at the Fermi level are averaged over about 0.1 eV.", "A label such as Se1 counts that element's sites, in the structure's order.", "The formation energy is relative to ω-Zr (lower in r²SCAN+rVV10 than its usual form), bcc Nb and trigonal Se.", "Our list of phases has no other structure of this formula, so none was compared."], "caution": "Some of these results are doubtful; see the notes after them.", "values": {"formation_energy_eV_per_atom": -1.325, "energy_above_hull_meV_per_atom": 57, "cohesive_energy_eV_per_atom": 5.21, "band_gap_eV": 0.0, "states_at_fermi_level_per_eV_per_atom": 0.33, "unenhanced_sommerfeld_coefficient_mJ_per_K2_per_mol_of_atoms": 0.78, "density_g_per_cm3": 5.55, "volume_Å3_per_atom": 24.92, "magnetic_order": "none", "list_of_orders": [{"order": "spins opposed in all of the Nb–Nb pairs at 7.64 Å and all at 8.50 Å (0.2 μB on Nb)", "energy_meV_per_magnetic_atom": -3.2}, {"order": "spins opposed in all of the Nb–Nb pairs at 7.64 Å and none at 8.50 Å (0.2 μB on Nb)", "energy_meV_per_magnetic_atom": -2.6}, {"order": "no moments", "energy_meV_per_magnetic_atom": 0}, {"order": "parallel spins (0.2 μB on Nb)", "energy_meV_per_magnetic_atom": 2.2}], "dimensions_of_bonding": 2, "is_polar": false, "nearest_neighbours_Å": {"Nb–Se": 2.61, "Zr–Se": 2.68}, "neighbours": {"Zr": "6 Se (3 at 2.68, 2 at 2.69 and 1 at 2.70 Å) [ZrSe₆ octahedron, angles 86 to 93°]", "Nb": "6 Se (2 at 2.61 and 4 at 2.63 Å) [NbSe₆ octahedron, angles 86 to 94°]", "Se1": "1 Nb at 2.61 Å and 2 Zr at 2.69 Å", "Se2": "3 Zr (2 at 2.68 and 1 at 2.70 Å)", "Se3": "2 Nb at 2.63 Å and 1 Zr at 2.68 Å"}, "shortest_distances_of_other_pairs_Å": {"Zr–Nb": 3.66, "Zr–Zr": 3.68, "Nb–Nb": 3.68}, "lowest_mixture_of_other_formulas": [{"formula": "ZrSe2", "space_group": "P-3m1", "share_of_atoms": 0.667, "formation_energy_eV_per_atom": -1.57, "structure_is_from": "the Materials Project"}, {"formula": "NbSe2", "space_group": "P6_3/mmc", "share_of_atoms": 0.333, "formation_energy_eV_per_atom": -1.009, "structure_is_from": "the Materials Project"}], "energy_above_that_mixture_meV_per_atom": 57}, "structure": {"cell": {"a": 16.444, "b": 3.677, "c": 7.724, "beta": 106.12}, "sites": [["Zr", "4i", 0.3352, 0, 0.669], ["Nb", "2a", 0, 0, 0], ["Se", "4i", 0.1648, 0, 0.0776], ["Se", "4i", 0.1645, 0, 0.5825], ["Se", "4i", 0.4953, 0, 0.24]], "relaxed_in": "r²SCAN+rVV10", "before_relaxation": {"source": "a calculated one from the Alexandria database", "space_group": "C2/m", "cell": {"a": 17.328, "b": 3.686, "c": 8.106, "beta": 110.29}, "sites": [["Zr", "4i", 0.335, 0, 0.6695], ["Nb", "2a", 0, 0, 0], ["Se", "4i", 0.1611, 0, 0.0842], ["Se", "4i", 0.1685, 0, 0.5762], ["Se", "4i", 0.499, 0, 0.2329]]}}, "notes_on_the_results": {"notes": ["Through its 6 Se, Zr shares edges with 4 Zr and 2 Nb. Through its 6 Se, Nb shares edges with 4 Zr and 2 Nb.", "The strongest bonds, judged by their lengths, form layers, and the shortest contact between those is Se–Se at 3.76 Å.", "This is the lowest state found from eight collinear starts. The list's distances and energies, per Nb, are from rougher runs with fewer k-points, on the structure relaxed from parallel spins. With the two compared states relaxed and with the full k-points, the lowest of them loses its moments."]}, "run_times": {"relaxation_and_ground_state": ["The learned potential PET-MAD, first guess at the structure, which DFT may not use (9 atoms): 13 s on 4 vCPUs (AMD EPYC).", "r²SCAN+rVV10 single point, 3 runs (9 atoms): from 13 s (160 k-points, light settings) to 19 s (36 k-points, spin-polarised) on 4 vCPUs (AMD EPYC), summing to 46 s.", "r²SCAN+rVV10 single point, 8 runs (spin-polarised, light settings): from 11 s (9 atoms, 160 k-points) to 53 s (18 atoms, 96 k-points) on 16 vCPUs (AMD EPYC), summing to 2.7 min.", "r²SCAN+rVV10 relaxation, 7 runs: from 19 s (9 atoms, 160 k-points, 8 steps) to 80 s (18 atoms, 225 k-points, spin-polarised, 5 steps) on 16 vCPUs (AMD EPYC), summing to 4.3 min.", "r²SCAN+rVV10 single point with band energies (9 atoms, 225 k-points, bands at 282 k-points): 14 s on 16 vCPUs (AMD EPYC).", "Together these used 2.0 vCPU-hours."]}}